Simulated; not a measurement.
{"formula": "SrB2O4", "space_group": "P2_1/c", "property": "Seebeck coefficient against doping and temperature", "of": {"carriers": "holes"}, "method": {"name": "Boltzmann equation at a constant relaxation time, on HSE06's bands with spin–orbit coupling, as our own script fitted them to its levels and r²SCAN's", "program": "The DFT code and BoltzTraP2 26.3.1", "known_error": "In our only tests with gaps over 1 eV in r²SCAN, on three oxides and TiCoSb, whose gaps reach 2.2 eV, it fell short of all 14 measured coefficients, typically by a third. Our checks add no k-points between the lines that a note describes, so a value can occasionally be off by several times what they show, above all where many bands cross near an edge, as in a supercell."}, "notes": ["Each mass is that of one parabolic band with as many holes and the same conductivity or Seebeck coefficient.", "The values without an axis are for grains of all orientations side by side. In so low a symmetry the axes are the conductivity's principal ones, which are found anew at each doping and temperature.", "While one sign of carrier conducts, the coefficient depends on how the relaxation time changes with energy, and not on its length. The second set of values has scattering in proportion to the density of states, which in doped crystals missed measurements by more, nearly always falling short, and sometimes had the wrong sign.", "Doping only moves the Fermi level in the static crystal's bands, which is crude at 10²¹ per cm³. Phonon drag and polarons are left out, and whether the crystal can be so doped or so heated isn't calculated.", "The remaining notes are on the crystal's structure and ground state.", "The gap in r²SCAN is typically 20 to 30% too narrow, by our tests."], "caution": "Some of these results are doubtful; see the notes after them.", "structure": {"cell": {"a": 5.369, "b": 11.353, "c": 4.893, "beta": 108.97}, "sites": [["Sr", "4e", 0.1872, 0.1037, 0.3277], ["B", "4e", 0.2711, 0.7289, 0.8001], ["B", "4e", 0.4623, 0.5846, 0.5508], ["O", "4e", 0.1106, 0.7377, 0.9951], ["O", "4e", 0.2908, 0.0108, 0.8607], ["O", "4e", 0.3668, 0.6084, 0.7917], ["O", "4e", 0.4983, 0.69, 0.4071]], "relaxed_in": "r²SCAN", "starting_structure": "a guess, made by putting other elements into another crystal's structure, and relaxing or resizing it with learned potentials"}, "values": {"net_doping_per_cm3": [1e+18, 1e+19, 1e+20, 1e+21], "seebeck_coefficient_microvolt_per_K": {"300 K": [781, 583, 385, 192], "600 K": [837, 639, 440, 242], "900 K": [866, 668, 470, 271]}, "seebeck_coefficient_with_scattering_by_density_of_states_microvolt_per_K": {"300 K": [722, 524, 327, 148], "600 K": [829, 630, 433, 241], "900 K": [878, 680, 482, 286]}, "seebeck_coefficient_by_axis_microvolt_per_K": {"best conducting": {"300 K": [774, 576, 378, 184], "600 K": [827, 628, 430, 231], "900 K": [851, 653, 454, 255]}, "second": {"300 K": [772, 573, 376, 183], "600 K": [844, 646, 447, 247], "900 K": [null, null, null, null]}, "third": {"300 K": [804, 606, 408, 213], "600 K": [845, 647, 449, 253], "900 K": [862, 664, 465, 264]}}, "conductivity_over_relaxation_time_1e18_per_ohm_m_s": {"300 K": [0.0037, 0.037, 0.37, 3.3], "600 K": [0.0024, 0.024, 0.24, 2.3], "900 K": [0.0019, 0.019, 0.19, 1.8]}, "conductivity_over_relaxation_time_by_axis_1e18_per_ohm_m_s": {"best conducting": {"300 K": [0.0051, 0.051, 0.5, 4.5], "600 K": [0.0031, 0.031, 0.31, 2.9], "900 K": [0.0023, 0.023, 0.23, 2.2]}, "second": {"300 K": [0.0032, 0.032, 0.31, 2.8], "600 K": [0.0021, 0.021, 0.21, 2.0], "900 K": [null, null, null, null]}, "third": {"300 K": [0.0028, 0.028, 0.28, 2.7], "600 K": [0.002, 0.02, 0.2, 1.9], "900 K": [0.0016, 0.016, 0.16, 1.6]}}, "fermi_level_below_the_valence_band_top_eV": {"300 K": [-0.17, -0.11, -0.05, 0.01], "600 K": [-0.41, -0.29, -0.17, -0.04], "900 K": [-0.65, -0.48, -0.3, -0.11]}, "conductivity_mass_in_electron_masses": {"300 K": [7.6, 7.6, 7.7, 8.4], "600 K": [12, 12, 12, 12], "900 K": [15, 15, 15, 16]}, "seebeck_mass_in_electron_masses": {"300 K": [9.3, 9.3, 9.3, 8.9], "600 K": [7.2, 7.2, 7.1, 6.8], "900 K": [6.0, 6.0, 6.0, 5.8]}, "highest_power_factor_over_relaxation_time_1e10_W_per_m_K2_s": {"300 K": 12, "600 K": 13, "900 K": 13}, "doping_at_that_power_factor_per_cm3": {"300 K": 1e+21, "600 K": 1e+21, "900 K": 1e+21}, "seebeck_coefficient_at_that_power_factor_microvolt_per_K": {"300 K": 192, "600 K": 242, "900 K": 271}, "gap_of_these_bands_eV": 8.09}, "ground_state": {"method": "r²SCAN", "program": "dft", "energy_above_hull_meV_per_atom": 0, "magnetic_order": "none"}, "notes_on_the_results": {"notes": ["The holes are so heavy that they may hop rather than move in bands, which the calculation assumes.", "The bands are r²SCAN's, corrected by a fit to HSE06's own levels at 37 k-points. Near the edges the fit misses a point that is left out of it by about 2 meV, on average.", "The bands have a gap of 8.09 eV, against a gap of 6.98 eV in r²SCAN with spin–orbit coupling.", "Within 0.3 eV of their top, the valence bands have maxima at Γ (one valley), at the zone-boundary point k = (0, 0, 0.5) (one valley, shared by 2 bands, 0.01 eV lower), at the zone-boundary point k = (0, 0.5, 0) (one valley, 0.04 eV lower), at the zone-boundary point k = (0.5, 0, 0) (one valley, 0.08 eV lower) and further off at other points. Here k is in the reciprocal axes of the conventional cell. Valleys with a barrier of under 15 meV between them count as one. Where two bands cross, the interpolation can make the crossing look like a valley.", "The sums count the calculated bands' states within 1.2 eV of the band edges, with BoltzTraP2's limit on the Fermi function's argument (fd._FD_XMAX) set to 60. For the second set, our script finds the mean squared velocity at each energy in bins of 0.005 meV, on up to eight randomly shifted k-meshes.", "BoltzTraP2 interpolated the bands from 927 k-points that symmetry leaves distinct, and misses further points near the edges by about 1 meV. The crystal's lattice planes lie up to 11.4 Å apart, so each k-point near a band edge was put on a line of 16 across the zone, at right angles to those planes. As a check, the sums were repeated with lines of half as many, and with a Fourier series that is smoother from one line to the next, each time with other random shifts. That changes the given tables of Seebeck coefficients and conductivities by 5% or less, with a coefficient's size taken as at least 86 μV/K and at most 500. Any that it changes by over 5%, or doesn't give, is null, as is an axis's coefficient wherever its conductivity is. So is any mass or power factor that rests on one, or itself changes by over 10%, or whose best doping isn't settled.", "The highest power factor is sought among the dopings of 10¹⁷ to 10²¹ per cm³ that give the coefficient the carriers' own sign, and leave the Fermi level within 0.5 eV of the gap. At 300, 600 and 900 K it is still rising at one of those limits."]}, "run_times": {"this_property": ["r²SCAN+SOC single point with band energies, 7 runs (28 atoms, 40 k-points): from 11 s (bands at 7 k-points) to 44 s (bands at 69 k-points) on 16 vCPUs, summing to 3.2 min.", "Gaussian-process model of a hybrid's correction to the bands, 3 runs: 2 s each on 4 vCPUs, summing to 6 s.", "HSE06+SOC single point with band energies, 2 runs (28 atoms, 12 k-points, light settings): 64 s (bands at 12 k-points) and 1.7 min (bands at 18 k-points) on 16 vCPUs (AMD EPYC).", "r²SCAN+SOC single point with band energies, 9 runs (28 atoms, 40 k-points): from 49 s (bands at 82 k-points) to 2.2 min (bands at 83 k-points) on 16 vCPUs (Intel Xeon), summing to 13 min.", "BoltzTraP2, band interpolation and Boltzmann transport, 3 runs (28 atoms, 21 bands): from 56 s to 60 s (both of those: 927 irreducible k-points) on 4 vCPUs (Intel Xeon), summing to 2.9 min.", "BoltzTraP2, band interpolation and search for valleys (28 atoms, 21 bands, 188 irreducible k-points): 4 s on 4 vCPUs (Intel Xeon).", "Together these used 5.2 vCPU-hours."]}}